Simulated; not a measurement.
{"material": "amorphous Ta₀.₉Ti₀.₁O₂.₄₅ on GaN", "family": "amorphous insulators on GaN and silicon carbide", "design": {"channel": "GaN", "host": "Ta", "guest": "Ti", "share": 0.1, "nitrogen": 0}, "what": "one periodic stack of amorphous Ta₀.₉Ti₀.₁O₂.₄₅ and GaN(0001), with two interfaces", "formula": "Ga120Ta26Ti3H18N120O80", "method": "Quenched from the melt with the learned potential PET-MAD, and partly relaxed in r²SCAN with the channel's inner planes held. The barriers use this stack's line-up, HSE06 edges for the channel, and dielectric-dependent PBE0 edges for the vibrating glass. The channel is two mirrored halves, whose backs are capped with hydrogen and face each other across a gap.", "check_against_measurements": {"summary": "Barriers for holes were compared with 18 photoemission values from three groups, mostly of simple oxides on GaN. A change of insulator within one group's values was 0.63 eV off, against 1.03 eV for predicting no change, but among the metal oxides alone it was hardly better than predicting no change. Barriers for electrons failed the same check (1.6 eV off, no better than no change), and oxynitrides, the interface's own dipole and the other properties are unchecked.", "properties": {"barrier for holes": {"bar": "missed, with an error in a change of 0.63 eV, where 0.5 was allowed and predicting no change gives 1.03", "least_change_taken_as_resolved": "0.65 eV"}}, "failed": {"barrier for electrons": "an error in a change of 1.63 eV, against a bar of 0.50 and 1.60 for predicting no change"}}, "known_limit": "Against 12 measured cases on GaN and SiC, ten of this method's conduction edges were within about 0.8 eV, as often high as low. MgO's was about 3 eV too low, and that of an oxide of Al and Ti 1.5 eV too high. So a change in the barrier for electrons between insulators was no better than predicting none.", "caveats": ["By our own rule, a cell is partly crystallised if its cations' strongest Bragg peak is over half a perfect crystal's. Glassy ones have 0.15 to 0.4 of it, and some lie between.", "The hybrid's gaps of these glasses can miss those of real films by about 2 eV either way. Silica's is 9.9 eV against a measured 8.9 (Afanas'ev and Stesmans, 2000), and MgO's barriers on GaN are 2.3 eV for holes and 0.1 for electrons, against a measured 1.2 and 2.8 (Supardan and colleagues, 2019)."], "against_photoemission": "This very pair wasn't compared. In the check's Ta₂O₅ on GaN, the insulator's conduction edge over the channel's valence edge is 0.78 eV above one group's measured value, and the barrier for holes is 0.44 eV above one group's measured value. This design may miss by another amount.", "quench_ps": 13.8, "partly_crystallised": false, "strongest_bragg_peak_of_the_cations": 0.282, "barriers_ev": {"electrons": 0.923, "holes": 1.399}, "r2scan_gap_at_one_k_point_ev": 2.43, "largest_force_left_ev_angstrom": 0.058, "structure_from_learned_potential": {"lattice_angstrom": [[9.567, 5.524, 0.0], [-9.567, 5.524, 0.0], [0.0, 0.0, 46.156]], "sites_fractional": [["Ga", 0.9995, 0.4953, 0.608], ["Ga", 0.1684, 0.8324, 0.6062], ["Ga", 0.0007, 0.997, 0.6068], ["Ga", 0.1707, 0.3323, 0.6078], ["Ga", 0.3385, 0.6683, 0.6077], ["Ga", 0.3345, 0.1671, 0.6085], ["Ga", 0.5028, 0.5025, 0.6082], ["Ga", 0.6707, 0.833, 0.608], ["Ga", 0.5016, 0.0025, 0.6065], ["Ga", 0.6677, 0.331, 0.6091], ["Ga", 0.8345, 0.6653, 0.6075], ["Ga", 0.834, 0.1641, 0.6063], ["N", 0.1676, 0.6622, 0.5943], ["N", 0.3339, 0.0019, 0.5932], ["N", 0.1679, 0.1641, 0.594], ["N", 0.3357, 0.5015, 0.5938], ["N", 0.5047, 0.836, 0.594], ["N", 0.5028, 0.335, 0.5949], ["N", 0.6681, 0.6661, 0.5934], ["N", 0.8342, 0.9982, 0.5934], ["N", 0.6677, 0.1674, 0.5932], ["N", 0.8329, 0.4971, 0.5944], ["N", 0.002, 0.8305, 0.5931], ["N", 0.0039, 0.3311, 0.5938], ["Ga", 0.1667, 0.6655, 0.5519], ["Ga", 0.3334, 0.0008, 0.5514], ["Ga", 0.1671, 0.1662, 0.5518], ["Ga", 0.3337, 0.5003, 0.5518], ["Ga", 0.501, 0.8337, 0.5517], ["Ga", 0.5007, 0.3338, 0.5523], ["Ga", 0.6667, 0.6666, 0.5517], ["Ga", 0.8331, 0.9994, 0.5514], ["Ga", 0.6667, 0.1672, 0.5514], ["Ga", 0.8328, 0.4994, 0.5521], ["Ga", 0.0001, 0.8327, 0.5514], ["Ga", 0.001, 0.3332, 0.5517], ["N", 0.0, 0.5, 0.5377], ["N", 0.1667, 0.8333, 0.5377], ["N", 0.0, 0.0, 0.5377], ["N", 0.1667, 0.3333, 0.5377], ["N", 0.3333, 0.6667, 0.5377], ["N", 0.3333, 0.1667, 0.5377], ["N", 0.5, 0.5, 0.5377], ["N", 0.6667, 0.8333, 0.5377], ["N", 0.5, 0.0, 0.5377], ["N", 0.6667, 0.3333, 0.5377], ["N", 0.8333, 0.6667, 0.5377], ["N", 0.8333, 0.1667, 0.5377], ["Ga", 0.0, 0.5, 0.4953], ["Ga", 0.1667, 0.8333, 0.4953], ["Ga", 0.0, 0.0, 0.4953], ["Ga", 0.1667, 0.3333, 0.4953], ["Ga", 0.3333, 0.6667, 0.4953], ["Ga", 0.3333, 0.1667, 0.4953], ["Ga", 0.5, 0.5, 0.4953], ["Ga", 0.6667, 0.8333, 0.4953], ["Ga", 0.5, 0.0, 0.4953], ["Ga", 0.6667, 0.3333, 0.4953], ["Ga", 0.8333, 0.6667, 0.4953], ["Ga", 0.8333, 0.1667, 0.4953], ["N", 0.1667, 0.6667, 0.4815], ["N", 0.3333, 1.0, 0.4815], ["N", 0.1667, 0.1667, 0.4815], ["N", 0.3333, 0.5, 0.4815], ["N", 0.5, 0.8333, 0.4815], ["N", 0.5, 0.3333, 0.4815], ["N", 0.6667, 0.6667, 0.4815], ["N", 0.8333, 1.0, 0.4815], ["N", 0.6667, 0.1667, 0.4815], ["N", 0.8333, 0.5, 0.4815], ["N", 0.0, 0.8333, 0.4815], ["N", 1.0, 0.3333, 0.4815], ["Ga", 0.1667, 0.6667, 0.4391], ["Ga", 0.3333, 1.0, 0.4391], ["Ga", 0.1667, 0.1667, 0.4391], ["Ga", 0.3333, 0.5, 0.4391], ["Ga", 0.5, 0.8333, 0.4391], ["Ga", 0.5, 0.3333, 0.4391], ["Ga", 0.6667, 0.6667, 0.4391], ["Ga", 0.8333, 1.0, 0.4391], ["Ga", 0.6667, 0.1667, 0.4391], ["Ga", 0.8333, 0.5, 0.4391], ["Ga", 0.0, 0.8333, 0.4391], ["Ga", 1.0, 0.3333, 0.4391], ["N", 0.0, 0.5, 0.4252], ["N", 0.1667, 0.8333, 0.4252], ["N", 0.0, 0.0, 0.4252], ["N", 0.1667, 0.3333, 0.4252], ["N", 0.3333, 0.6667, 0.4252], ["N", 0.3333, 0.1667, 0.4252], ["N", 0.5, 0.5, 0.4252], ["N", 0.6667, 0.8333, 0.4252], ["N", 0.5, 0.0, 0.4252], ["N", 0.6667, 0.3333, 0.4252], ["N", 0.8333, 0.6667, 0.4252], ["N", 0.8333, 0.1667, 0.4252], ["Ga", 0.0, 0.5, 0.3828], ["Ga", 0.1667, 0.8333, 0.3828], ["Ga", 0.0, 0.0, 0.3828], ["Ga", 0.1667, 0.3333, 0.3828], ["Ga", 0.3333, 0.6667, 0.3828], ["Ga", 0.3333, 0.1667, 0.3828], ["Ga", 0.5, 0.5, 0.3828], ["Ga", 0.6667, 0.8333, 0.3828], ["Ga", 0.5, 0.0, 0.3828], ["Ga", 0.6667, 0.3333, 0.3828], ["Ga", 0.8333, 0.6667, 0.3828], ["Ga", 0.8333, 0.1667, 0.3828], ["N", 0.1667, 0.6667, 0.3689], ["N", 0.3333, 1.0, 0.3689], ["N", 0.1667, 0.1667, 0.3689], ["N", 0.3333, 0.5, 0.3689], ["N", 0.5, 0.8333, 0.3689], ["N", 0.5, 0.3333, 0.3689], ["N", 0.6667, 0.6667, 0.3689], ["N", 0.8333, 1.0, 0.3689], ["N", 0.6667, 0.1667, 0.3689], ["N", 0.8333, 0.5, 0.3689], ["N", 0.0, 0.8333, 0.3689], ["N", 1.0, 0.3333, 0.3689], ["H", 0.3333, 1.0, 0.3468], ["H", 0.1667, 0.1667, 0.3468], ["H", 0.3333, 0.5, 0.3468], ["H", 0.5, 0.8333, 0.3468], ["H", 0.6667, 0.6667, 0.3468], ["H", 0.6667, 0.1667, 0.3468], ["H", 0.8333, 0.5, 0.3468], ["H", 0.0, 0.8333, 0.3468], ["H", 1.0, 0.3333, 0.3468], ["Ga", 0.9995, 0.503, 0.0005], ["Ga", 0.1687, 0.8388, 0.0023], ["Ga", 0.0008, 0.9998, 0.0028], ["Ga", 0.1591, 0.332, 0.9976], ["Ga", 0.3355, 0.6677, 0.0017], ["Ga", 0.3311, 0.1678, 1.0], ["Ga", 0.499, 0.5024, 0.0009], ["Ga", 0.6703, 0.8347, 0.0002], ["Ga", 0.5048, 0.0024, 0.9987], ["Ga", 0.6668, 0.3378, 0.9984], ["Ga", 0.8318, 0.6665, 0.0013], ["Ga", 0.8357, 0.1673, 0.0011], ["N", 0.1677, 0.669, 0.0148], ["N", 0.3393, 0.0053, 0.0135], ["N", 0.1663, 0.1704, 0.0137], ["N", 0.3284, 0.4961, 0.0131], ["N", 0.5031, 0.8353, 0.0137], ["N", 0.4986, 0.3338, 0.0133], ["N", 0.6653, 0.6678, 0.0149], ["N", 0.8341, 0.0005, 0.0153], ["N", 0.6686, 0.172, 0.0129], ["N", 0.8324, 0.5004, 0.0139], ["N", 0.9994, 0.8311, 0.0155], ["N", 0.999, 0.3369, 0.014], ["Ga", 0.1665, 0.6665, 0.0566], ["Ga", 0.335, 0.0012, 0.056], ["Ga", 0.167, 0.168, 0.0561], ["Ga", 0.3321, 0.4986, 0.0558], ["Ga", 0.5009, 0.8341, 0.0561], ["Ga", 0.5001, 0.3332, 0.0558], ["Ga", 0.6665, 0.6672, 0.0566], ["Ga", 0.833, 0.9998, 0.0569], ["Ga", 0.6669, 0.1679, 0.0556], ["Ga", 0.8331, 0.4997, 0.0561], ["Ga", 0.9997, 0.8325, 0.0571], ["Ga", 0.0004, 0.334, 0.0561], ["N", 0.0, 0.5, 0.0701], ["N", 0.1667, 0.8333, 0.0701], ["N", 0.0, 0.0, 0.0701], ["N", 0.1667, 0.3333, 0.0701], ["N", 0.3333, 0.6667, 0.0701], ["N", 0.3333, 0.1667, 0.0701], ["N", 0.5, 0.5, 0.0701], ["N", 0.6667, 0.8333, 0.0701], ["N", 0.5, 0.0, 0.0701], ["N", 0.6667, 0.3333, 0.0701], ["N", 0.8333, 0.6667, 0.0701], ["N", 0.8333, 0.1667, 0.0701], ["Ga", 0.0, 0.5, 0.1125], ["Ga", 0.1667, 0.8333, 0.1125], ["Ga", 0.0, 0.0, 0.1125], ["Ga", 0.1667, 0.3333, 0.1125], ["Ga", 0.3333, 0.6667, 0.1125], ["Ga", 0.3333, 0.1667, 0.1125], ["Ga", 0.5, 0.5, 0.1125], ["Ga", 0.6667, 0.8333, 0.1125], ["Ga", 0.5, 0.0, 0.1125], ["Ga", 0.6667, 0.3333, 0.1125], ["Ga", 0.8333, 0.6667, 0.1125], ["Ga", 0.8333, 0.1667, 0.1125], ["N", 0.1667, 0.6667, 0.1264], ["N", 0.3333, 1.0, 0.1264], ["N", 0.1667, 0.1667, 0.1264], ["N", 0.3333, 0.5, 0.1264], ["N", 0.5, 0.8333, 0.1264], ["N", 0.5, 0.3333, 0.1264], ["N", 0.6667, 0.6667, 0.1264], ["N", 0.8333, 1.0, 0.1264], ["N", 0.6667, 0.1667, 0.1264], ["N", 0.8333, 0.5, 0.1264], ["N", 0.0, 0.8333, 0.1264], ["N", 1.0, 0.3333, 0.1264], ["Ga", 0.1667, 0.6667, 0.1688], ["Ga", 0.3333, 1.0, 0.1688], ["Ga", 0.1667, 0.1667, 0.1688], ["Ga", 0.3333, 0.5, 0.1688], ["Ga", 0.5, 0.8333, 0.1688], ["Ga", 0.5, 0.3333, 0.1688], ["Ga", 0.6667, 0.6667, 0.1688], ["Ga", 0.8333, 1.0, 0.1688], ["Ga", 0.6667, 0.1667, 0.1688], ["Ga", 0.8333, 0.5, 0.1688], ["Ga", 0.0, 0.8333, 0.1688], ["Ga", 1.0, 0.3333, 0.1688], ["N", 0.0, 0.5, 0.1827], ["N", 0.1667, 0.8333, 0.1827], ["N", 0.0, 0.0, 0.1827], ["N", 0.1667, 0.3333, 0.1827], ["N", 0.3333, 0.6667, 0.1827], ["N", 0.3333, 0.1667, 0.1827], ["N", 0.5, 0.5, 0.1827], ["N", 0.6667, 0.8333, 0.1827], ["N", 0.5, 0.0, 0.1827], ["N", 0.6667, 0.3333, 0.1827], ["N", 0.8333, 0.6667, 0.1827], ["N", 0.8333, 0.1667, 0.1827], ["Ga", 0.0, 0.5, 0.2251], ["Ga", 0.1667, 0.8333, 0.2251], ["Ga", 0.0, 0.0, 0.2251], ["Ga", 0.1667, 0.3333, 0.2251], ["Ga", 0.3333, 0.6667, 0.2251], ["Ga", 0.3333, 0.1667, 0.2251], ["Ga", 0.5, 0.5, 0.2251], ["Ga", 0.6667, 0.8333, 0.2251], ["Ga", 0.5, 0.0, 0.2251], ["Ga", 0.6667, 0.3333, 0.2251], ["Ga", 0.8333, 0.6667, 0.2251], ["Ga", 0.8333, 0.1667, 0.2251], ["N", 0.1667, 0.6667, 0.2389], ["N", 0.3333, 1.0, 0.2389], ["N", 0.1667, 0.1667, 0.2389], ["N", 0.3333, 0.5, 0.2389], ["N", 0.5, 0.8333, 0.2389], ["N", 0.5, 0.3333, 0.2389], ["N", 0.6667, 0.6667, 0.2389], ["N", 0.8333, 1.0, 0.2389], ["N", 0.6667, 0.1667, 0.2389], ["N", 0.8333, 0.5, 0.2389], ["N", 0.0, 0.8333, 0.2389], ["N", 1.0, 0.3333, 0.2389], ["H", 0.3333, 1.0, 0.261], ["H", 0.1667, 0.1667, 0.261], ["H", 0.3333, 0.5, 0.261], ["H", 0.5, 0.8333, 0.261], ["H", 0.6667, 0.6667, 0.261], ["H", 0.6667, 0.1667, 0.261], ["H", 0.8333, 0.5, 0.261], ["H", 0.0, 0.8333, 0.261], ["H", 1.0, 0.3333, 0.261], ["O", 0.1739, 0.2163, 0.7012], ["Ta", 0.382, 0.0442, 0.8611], ["O", 0.3102, 0.5644, 0.8864], ["O", 0.5507, 0.8418, 0.9119], ["O", 0.5256, 0.4991, 0.7537], ["O", 0.496, 0.5175, 0.6481], ["Ta", 0.441, 0.3445, 0.7806], ["O", 0.1581, 0.4669, 0.7854], ["O", 0.303, 0.0659, 0.8979], ["O", 0.5158, 0.5238, 0.9612], ["Ta", 0.1305, 0.5419, 0.8787], ["O", 0.9654, 0.455, 0.6468], ["O", 0.2072, 0.3298, 0.6464], ["Ta", 0.9191, 0.4409, 0.8138], ["O", 0.0069, 0.9647, 0.9642], ["O", 0.7241, 0.6812, 0.912], ["O", 0.4978, 0.4579, 0.8607], ["O", 0.5567, 0.4203, 0.811], ["O", 0.6594, 0.7066, 0.7966], ["Ta", 0.5665, 0.6086, 0.8347], ["O", 0.6504, 0.1498, 0.695], ["O", 0.2791, 0.7024, 0.8487], ["O", 0.9172, 0.8663, 0.8646], ["Ta", 0.3738, 0.9748, 0.7809], ["Ta", 0.8535, 0.8265, 0.6705], ["O", 0.8601, 0.4657, 0.6978], ["O", 0.0813, 0.6451, 0.8058], ["Ta", 0.8727, 0.8464, 0.9386], ["O", 0.1332, 0.1976, 0.9102], ["O", 0.1897, 0.8437, 0.9624], ["O", 0.4152, 0.0216, 0.8196], ["O", 0.9956, 0.6198, 0.8729], ["O", 0.9756, 0.9665, 0.6456], ["Ti", 0.6394, 0.4109, 0.8607], ["O", 0.3691, 0.9916, 0.6942], ["O", 0.263, 0.2945, 0.7929], ["O", 0.1888, 0.6818, 0.692], ["O", 0.4765, 0.006, 0.6461], ["Ta", 0.6647, 0.6947, 0.7571], ["O", 0.4646, 0.361, 0.9157], ["O", 0.6187, 0.8233, 0.7436], ["O", 0.506, 0.0016, 0.7506], ["O", 0.6673, 0.3807, 0.9591], ["Ta", 0.1794, 0.6873, 0.9462], ["Ta", 0.6351, 0.5024, 0.937], ["O", 0.0335, 0.3866, 0.9035], ["Ta", 0.3348, 0.8357, 0.6696], ["O", 0.5522, 0.0103, 0.9599], ["Ta", 0.6791, 0.9959, 0.9355], ["Ta", 0.9885, 0.7128, 0.7777], ["O", 0.465, 0.2929, 0.6957], ["O", 0.8504, 0.736, 0.7538], ["O", 0.5308, 0.22, 0.8638], ["O", 0.6601, 0.2979, 0.6499], ["Ti", 0.4384, 0.7568, 0.8814], ["O", 0.3108, 0.1635, 0.96], ["Ta", 0.3179, 0.3283, 0.6767], ["Ta", 0.2622, 0.6317, 0.8109], ["O", 0.8941, 0.9795, 0.6989], ["Ta", 0.0718, 0.2689, 0.7896], ["O", 0.3774, 0.5086, 0.6948], ["Ta", 0.5197, 0.6675, 0.6746], ["Ta", 0.6183, 0.9873, 0.7226], ["O", 0.3801, 0.704, 0.6477], ["Ta", 0.2966, 0.198, 0.9218], ["O", 0.8344, 0.678, 0.6466], ["O", 0.8477, 0.1456, 0.962], ["O", 0.0712, 0.4558, 0.8401], ["O", 0.7326, 0.4771, 0.8952], ["O", 0.5675, 0.7494, 0.857], ["O", 0.2074, 0.7048, 0.9062], ["O", 0.7485, 0.6173, 0.8481], ["O", 0.8479, 0.5242, 0.7863], ["O", 0.1976, 0.8246, 0.645], ["O", 0.441, 0.9289, 0.8744], ["Ta", 0.4958, 0.1664, 0.6749], ["O", 0.4273, 0.1746, 0.7713], ["O", 0.8053, 0.6662, 0.9615], ["O", 0.3236, 0.6713, 0.9618], ["O", 0.7078, 0.8572, 0.9603], ["O", 0.8723, 0.0023, 0.9196], ["O", 0.7811, 0.1591, 0.913], ["O", 0.0127, 0.123, 0.8199], ["O", 0.0443, 0.6557, 0.7434], ["Ti", 0.9823, 0.148, 0.7145], ["O", 0.797, 0.095, 0.7334], ["O", 0.6786, 0.8101, 0.6482], ["O", 0.819, 0.1656, 0.6454], ["O", 0.3593, 0.1905, 0.6487], ["O", 0.0434, 0.189, 0.7546], ["O", 0.5088, 0.8368, 0.6926], ["O", 0.6744, 0.7003, 0.6972], ["O", 0.3611, 0.7906, 0.7883], ["O", 0.8991, 0.2789, 0.7965], ["O", 0.9671, 0.8364, 0.8055], ["Ta", 0.0106, 0.6404, 0.7041], ["O", 0.9882, 0.8044, 0.9139], ["O", 0.2046, 0.0218, 0.8436], ["Ta", 0.9812, 0.2204, 0.9281], ["Ta", 0.8416, 0.3069, 0.6706], ["O", 0.1853, 0.8887, 0.7735], ["O", 0.9623, 0.2806, 0.6953], ["O", 0.3943, 0.5692, 0.8158], ["O", 0.1125, 0.3117, 0.9583], ["Ta", 0.0244, 0.9691, 0.8341], ["Ta", 0.8712, 0.681, 0.8835], ["O", 0.776, 0.3864, 0.839], ["O", 0.0168, 0.5355, 0.9605], ["O", 0.9748, 0.7808, 0.6947]]}, "structure_after_r2scan": {"lattice_angstrom": [[9.567, 5.524, 0.0], [-9.567, 5.524, 0.0], [0.0, 0.0, 46.156]], "sites_fractional": [["Ga", 0.9967, 0.4929, 0.6083], ["Ga", 0.1662, 0.83, 0.6062], ["Ga", 0.9985, 0.9943, 0.607], ["Ga", 0.168, 0.33, 0.6078], ["Ga", 0.3355, 0.6651, 0.6075], ["Ga", 0.3317, 0.1646, 0.6082], ["Ga", 0.5007, 0.5002, 0.6082], ["Ga", 0.6682, 0.83, 0.6083], ["Ga", 0.4991, 0.0001, 0.6066], ["Ga", 0.6649, 0.3287, 0.6089], ["Ga", 0.8322, 0.6628, 0.6077], ["Ga", 0.8317, 0.1621, 0.6065], ["N", 0.1654, 0.6598, 0.5944], ["N", 0.3316, 0.9996, 0.5932], ["N", 0.1652, 0.1618, 0.5941], ["N", 0.3337, 0.4989, 0.5939], ["N", 0.5027, 0.8336, 0.5942], ["N", 0.5003, 0.3327, 0.5949], ["N", 0.666, 0.6642, 0.5936], ["N", 0.832, 0.9957, 0.5938], ["N", 0.6654, 0.1652, 0.5933], ["N", 0.8307, 0.495, 0.5945], ["N", 0.9997, 0.8282, 0.5933], ["N", 0.0015, 0.3292, 0.594], ["Ga", 0.1663, 0.6652, 0.5518], ["Ga", 0.3331, 0.0005, 0.5514], ["Ga", 0.1666, 0.166, 0.5518], ["Ga", 0.3335, 0.4999, 0.5518], ["Ga", 0.501, 0.8336, 0.5518], ["Ga", 0.5005, 0.3336, 0.5522], ["Ga", 0.6665, 0.6664, 0.5517], ["Ga", 0.8328, 0.9991, 0.5516], ["Ga", 0.6664, 0.1669, 0.5514], ["Ga", 0.8327, 0.4992, 0.5521], ["Ga", 0.9997, 0.8325, 0.5514], ["Ga", 0.0007, 0.3331, 0.5518], ["N", 0.0, 0.5, 0.5377], ["N", 0.1667, 0.8333, 0.5377], ["N", 0.0, 0.0, 0.5377], ["N", 0.1667, 0.3333, 0.5377], ["N", 0.3333, 0.6667, 0.5377], ["N", 0.3333, 0.1667, 0.5377], ["N", 0.5, 0.5, 0.5377], ["N", 0.6667, 0.8333, 0.5377], ["N", 0.5, 0.0, 0.5377], ["N", 0.6667, 0.3333, 0.5377], ["N", 0.8333, 0.6667, 0.5377], ["N", 0.8333, 0.1667, 0.5377], ["Ga", 0.0, 0.5, 0.4953], ["Ga", 0.1667, 0.8333, 0.4953], ["Ga", 0.0, 0.0, 0.4953], ["Ga", 0.1667, 0.3333, 0.4953], ["Ga", 0.3333, 0.6667, 0.4953], ["Ga", 0.3333, 0.1667, 0.4953], ["Ga", 0.5, 0.5, 0.4953], ["Ga", 0.6667, 0.8333, 0.4953], ["Ga", 0.5, 0.0, 0.4953], ["Ga", 0.6667, 0.3333, 0.4953], ["Ga", 0.8333, 0.6667, 0.4953], ["Ga", 0.8333, 0.1667, 0.4953], ["N", 0.1667, 0.6667, 0.4815], ["N", 0.3333, 1.0, 0.4815], ["N", 0.1667, 0.1667, 0.4815], ["N", 0.3333, 0.5, 0.4815], ["N", 0.5, 0.8333, 0.4815], ["N", 0.5, 0.3333, 0.4815], ["N", 0.6667, 0.6667, 0.4815], ["N", 0.8333, 1.0, 0.4815], ["N", 0.6667, 0.1667, 0.4815], ["N", 0.8333, 0.5, 0.4815], ["N", 0.0, 0.8333, 0.4815], ["N", 1.0, 0.3333, 0.4815], ["Ga", 0.1667, 0.6667, 0.4391], ["Ga", 0.3333, 1.0, 0.4391], ["Ga", 0.1667, 0.1667, 0.4391], ["Ga", 0.3333, 0.5, 0.4391], ["Ga", 0.5, 0.8333, 0.4391], ["Ga", 0.5, 0.3333, 0.4391], ["Ga", 0.6667, 0.6667, 0.4391], ["Ga", 0.8333, 1.0, 0.4391], ["Ga", 0.6667, 0.1667, 0.4391], ["Ga", 0.8333, 0.5, 0.4391], ["Ga", 0.0, 0.8333, 0.4391], ["Ga", 1.0, 0.3333, 0.4391], ["N", 0.0, 0.5, 0.4252], ["N", 0.1667, 0.8333, 0.4252], ["N", 0.0, 0.0, 0.4252], ["N", 0.1667, 0.3333, 0.4252], ["N", 0.3333, 0.6667, 0.4252], ["N", 0.3333, 0.1667, 0.4252], ["N", 0.5, 0.5, 0.4252], ["N", 0.6667, 0.8333, 0.4252], ["N", 0.5, 0.0, 0.4252], ["N", 0.6667, 0.3333, 0.4252], ["N", 0.8333, 0.6667, 0.4252], ["N", 0.8333, 0.1667, 0.4252], ["Ga", 0.0, 0.5, 0.3828], ["Ga", 0.1667, 0.8333, 0.3828], ["Ga", 0.0, 0.0, 0.3828], ["Ga", 0.1667, 0.3333, 0.3828], ["Ga", 0.3333, 0.6667, 0.3828], ["Ga", 0.3333, 0.1667, 0.3828], ["Ga", 0.5, 0.5, 0.3828], ["Ga", 0.6667, 0.8333, 0.3828], ["Ga", 0.5, 0.0, 0.3828], ["Ga", 0.6667, 0.3333, 0.3828], ["Ga", 0.8333, 0.6667, 0.3828], ["Ga", 0.8333, 0.1667, 0.3828], ["N", 0.1667, 0.6667, 0.3689], ["N", 0.3333, 1.0, 0.3689], ["N", 0.1667, 0.1667, 0.3689], ["N", 0.3333, 0.5, 0.3689], ["N", 0.5, 0.8333, 0.3689], ["N", 0.5, 0.3333, 0.3689], ["N", 0.6667, 0.6667, 0.3689], ["N", 0.8333, 1.0, 0.3689], ["N", 0.6667, 0.1667, 0.3689], ["N", 0.8333, 0.5, 0.3689], ["N", 0.0, 0.8333, 0.3689], ["N", 1.0, 0.3333, 0.3689], ["H", 0.3333, 1.0, 0.3468], ["H", 0.1667, 0.1667, 0.3468], ["H", 0.3333, 0.5, 0.3468], ["H", 0.5, 0.8333, 0.3468], ["H", 0.6667, 0.6667, 0.3468], ["H", 0.6667, 0.1667, 0.3468], ["H", 0.8333, 0.5, 0.3468], ["H", 0.0, 0.8333, 0.3468], ["H", 1.0, 0.3333, 0.3468], ["Ga", 0.999, 0.5034, 0.0011], ["Ga", 0.1686, 0.8396, 0.0027], ["Ga", 0.0013, 0.0011, 0.0026], ["Ga", 0.1597, 0.3341, 0.9977], ["Ga", 0.3361, 0.6697, 0.001], ["Ga", 0.3317, 0.1694, 0.9998], ["Ga", 0.4995, 0.5041, 0.0006], ["Ga", 0.671, 0.8373, 0.9995], ["Ga", 0.5059, 0.0047, 0.9983], ["Ga", 0.6675, 0.3404, 0.9982], ["Ga", 0.8324, 0.6688, 0.0006], ["Ga", 0.8369, 0.1694, 0.001], ["N", 0.1686, 0.67, 0.0149], ["N", 0.34, 0.0067, 0.0133], ["N", 0.1668, 0.1719, 0.0137], ["N", 0.3294, 0.4985, 0.0129], ["N", 0.504, 0.8374, 0.0133], ["N", 0.4994, 0.3358, 0.0132], ["N", 0.6661, 0.6702, 0.0144], ["N", 0.8347, 0.0022, 0.0151], ["N", 0.6696, 0.1742, 0.0127], ["N", 0.8324, 0.5028, 0.0139], ["N", 0.9994, 0.8325, 0.0154], ["N", 0.9997, 0.3379, 0.0143], ["Ga", 0.1668, 0.6667, 0.0566], ["Ga", 0.3353, 0.0016, 0.056], ["Ga", 0.167, 0.1682, 0.056], ["Ga", 0.3321, 0.499, 0.0557], ["Ga", 0.5011, 0.8343, 0.0558], ["Ga", 0.5003, 0.3336, 0.0557], ["Ga", 0.6667, 0.6676, 0.0563], ["Ga", 0.833, 0.9999, 0.0567], ["Ga", 0.667, 0.1682, 0.0555], ["Ga", 0.8329, 0.5001, 0.0561], ["Ga", 0.9993, 0.8325, 0.057], ["Ga", 0.0004, 0.3339, 0.0563], ["N", 0.0, 0.5, 0.0701], ["N", 0.1667, 0.8333, 0.0701], ["N", 0.0, 0.0, 0.0701], ["N", 0.1667, 0.3333, 0.0701], ["N", 0.3333, 0.6667, 0.0701], ["N", 0.3333, 0.1667, 0.0701], ["N", 0.5, 0.5, 0.0701], ["N", 0.6667, 0.8333, 0.0701], ["N", 0.5, 0.0, 0.0701], ["N", 0.6667, 0.3333, 0.0701], ["N", 0.8333, 0.6667, 0.0701], ["N", 0.8333, 0.1667, 0.0701], ["Ga", 0.0, 0.5, 0.1125], ["Ga", 0.1667, 0.8333, 0.1125], ["Ga", 0.0, 0.0, 0.1125], ["Ga", 0.1667, 0.3333, 0.1125], ["Ga", 0.3333, 0.6667, 0.1125], ["Ga", 0.3333, 0.1667, 0.1125], ["Ga", 0.5, 0.5, 0.1125], ["Ga", 0.6667, 0.8333, 0.1125], ["Ga", 0.5, 0.0, 0.1125], ["Ga", 0.6667, 0.3333, 0.1125], ["Ga", 0.8333, 0.6667, 0.1125], ["Ga", 0.8333, 0.1667, 0.1125], ["N", 0.1667, 0.6667, 0.1264], ["N", 0.3333, 1.0, 0.1264], ["N", 0.1667, 0.1667, 0.1264], ["N", 0.3333, 0.5, 0.1264], ["N", 0.5, 0.8333, 0.1264], ["N", 0.5, 0.3333, 0.1264], ["N", 0.6667, 0.6667, 0.1264], ["N", 0.8333, 1.0, 0.1264], ["N", 0.6667, 0.1667, 0.1264], ["N", 0.8333, 0.5, 0.1264], ["N", 0.0, 0.8333, 0.1264], ["N", 1.0, 0.3333, 0.1264], ["Ga", 0.1667, 0.6667, 0.1688], ["Ga", 0.3333, 1.0, 0.1688], ["Ga", 0.1667, 0.1667, 0.1688], ["Ga", 0.3333, 0.5, 0.1688], ["Ga", 0.5, 0.8333, 0.1688], ["Ga", 0.5, 0.3333, 0.1688], ["Ga", 0.6667, 0.6667, 0.1688], ["Ga", 0.8333, 1.0, 0.1688], ["Ga", 0.6667, 0.1667, 0.1688], ["Ga", 0.8333, 0.5, 0.1688], ["Ga", 0.0, 0.8333, 0.1688], ["Ga", 1.0, 0.3333, 0.1688], ["N", 0.0, 0.5, 0.1827], ["N", 0.1667, 0.8333, 0.1827], ["N", 0.0, 0.0, 0.1827], ["N", 0.1667, 0.3333, 0.1827], ["N", 0.3333, 0.6667, 0.1827], ["N", 0.3333, 0.1667, 0.1827], ["N", 0.5, 0.5, 0.1827], ["N", 0.6667, 0.8333, 0.1827], ["N", 0.5, 0.0, 0.1827], ["N", 0.6667, 0.3333, 0.1827], ["N", 0.8333, 0.6667, 0.1827], ["N", 0.8333, 0.1667, 0.1827], ["Ga", 0.0, 0.5, 0.2251], ["Ga", 0.1667, 0.8333, 0.2251], ["Ga", 0.0, 0.0, 0.2251], ["Ga", 0.1667, 0.3333, 0.2251], ["Ga", 0.3333, 0.6667, 0.2251], ["Ga", 0.3333, 0.1667, 0.2251], ["Ga", 0.5, 0.5, 0.2251], ["Ga", 0.6667, 0.8333, 0.2251], ["Ga", 0.5, 0.0, 0.2251], ["Ga", 0.6667, 0.3333, 0.2251], ["Ga", 0.8333, 0.6667, 0.2251], ["Ga", 0.8333, 0.1667, 0.2251], ["N", 0.1667, 0.6667, 0.2389], ["N", 0.3333, 1.0, 0.2389], ["N", 0.1667, 0.1667, 0.2389], ["N", 0.3333, 0.5, 0.2389], ["N", 0.5, 0.8333, 0.2389], ["N", 0.5, 0.3333, 0.2389], ["N", 0.6667, 0.6667, 0.2389], ["N", 0.8333, 1.0, 0.2389], ["N", 0.6667, 0.1667, 0.2389], ["N", 0.8333, 0.5, 0.2389], ["N", 0.0, 0.8333, 0.2389], ["N", 1.0, 0.3333, 0.2389], ["H", 0.3333, 1.0, 0.261], ["H", 0.1667, 0.1667, 0.261], ["H", 0.3333, 0.5, 0.261], ["H", 0.5, 0.8333, 0.261], ["H", 0.6667, 0.6667, 0.261], ["H", 0.6667, 0.1667, 0.261], ["H", 0.8333, 0.5, 0.261], ["H", 0.0, 0.8333, 0.261], ["H", 1.0, 0.3333, 0.261], ["O", 0.1638, 0.21, 0.7013], ["Ta", 0.3697, 0.0431, 0.8596], ["O", 0.3142, 0.5909, 0.8873], ["O", 0.563, 0.8577, 0.9093], ["O", 0.5129, 0.4916, 0.7494], ["O", 0.4913, 0.5137, 0.6483], ["Ta", 0.427, 0.3434, 0.7773], ["O", 0.1383, 0.4686, 0.7851], ["O", 0.3007, 0.0676, 0.8977], ["O", 0.5147, 0.5254, 0.9609], ["Ta", 0.1291, 0.559, 0.8781], ["O", 0.9592, 0.4533, 0.6472], ["O", 0.1988, 0.3265, 0.6466], ["Ta", 0.9063, 0.4431, 0.8132], ["O", 0.0046, 0.966, 0.964], ["O", 0.7193, 0.6863, 0.912], ["O", 0.4861, 0.4623, 0.8583], ["O", 0.5389, 0.42, 0.8084], ["O", 0.6379, 0.6913, 0.7918], ["Ta", 0.556, 0.609, 0.8305], ["O", 0.6436, 0.149, 0.6944], ["O", 0.2681, 0.7106, 0.8482], ["O", 0.8982, 0.8689, 0.8628], ["Ta", 0.3587, 0.9735, 0.7794], ["Ta", 0.8481, 0.8214, 0.6705], ["O", 0.8506, 0.457, 0.6983], ["O", 0.0658, 0.6502, 0.8058], ["Ta", 0.8711, 0.8528, 0.9377], ["O", 0.1349, 0.2052, 0.9107], ["O", 0.1789, 0.8389, 0.9629], ["O", 0.3995, 0.0198, 0.8182], ["O", 0.9841, 0.6265, 0.8714], ["O", 0.972, 0.9601, 0.646], ["Ti", 0.6254, 0.4144, 0.8598], ["O", 0.3653, 0.986, 0.6946], ["O", 0.252, 0.3036, 0.7895], ["O", 0.1849, 0.6789, 0.6927], ["O", 0.4694, 0.0009, 0.646], ["Ta", 0.6509, 0.6875, 0.7513], ["O", 0.4637, 0.3631, 0.9151], ["O", 0.6017, 0.8202, 0.7425], ["O", 0.4976, 0.002, 0.7506], ["O", 0.6685, 0.3861, 0.9589], ["Ta", 0.1709, 0.6844, 0.9466], ["Ta", 0.6341, 0.5052, 0.9364], ["O", 0.0418, 0.4008, 0.9032], ["Ta", 0.3268, 0.8295, 0.6696], ["O", 0.5531, 0.0152, 0.9595], ["Ta", 0.6828, 0.0064, 0.9347], ["Ta", 0.9748, 0.7135, 0.7763], ["O", 0.454, 0.2853, 0.6957], ["O", 0.8391, 0.7342, 0.7517], ["O", 0.5122, 0.2227, 0.861], ["O", 0.6532, 0.2944, 0.6497], ["Ti", 0.4501, 0.7716, 0.8785], ["O", 0.312, 0.167, 0.96], ["Ta", 0.3079, 0.3216, 0.6768], ["Ta", 0.2443, 0.6322, 0.8105], ["O", 0.8857, 0.971, 0.6991], ["Ta", 0.0572, 0.27, 0.7888], ["O", 0.3675, 0.5027, 0.6947], ["Ta", 0.51, 0.6606, 0.6746], ["Ta", 0.6044, 0.9826, 0.7221], ["O", 0.373, 0.6975, 0.6477], ["Ta", 0.2961, 0.1998, 0.9217], ["O", 0.8268, 0.6704, 0.647], ["O", 0.8508, 0.1528, 0.9619], ["O", 0.0635, 0.4658, 0.8398], ["O", 0.7228, 0.482, 0.8941], ["O", 0.5695, 0.758, 0.8528], ["O", 0.1815, 0.7086, 0.9068], ["O", 0.7363, 0.6184, 0.8464], ["O", 0.8343, 0.5236, 0.7855], ["O", 0.1892, 0.819, 0.6452], ["O", 0.4414, 0.9376, 0.873], ["Ta", 0.4877, 0.1613, 0.6745], ["O", 0.4082, 0.17, 0.7697], ["O", 0.8073, 0.6715, 0.9607], ["O", 0.3216, 0.6758, 0.9613], ["O", 0.7064, 0.8634, 0.9596], ["O", 0.8749, 0.0135, 0.9197], ["O", 0.7861, 0.1735, 0.9133], ["O", 0.0091, 0.1308, 0.8195], ["O", 0.0315, 0.649, 0.743], ["Ti", 0.9708, 0.142, 0.7142], ["O", 0.7835, 0.0874, 0.7323], ["O", 0.6737, 0.8046, 0.649], ["O", 0.8136, 0.1611, 0.6455], ["O", 0.3504, 0.1848, 0.6486], ["O", 0.0256, 0.1849, 0.7542], ["O", 0.5003, 0.8317, 0.6919], ["O", 0.6615, 0.6927, 0.6993], ["O", 0.3423, 0.7883, 0.7872], ["O", 0.8844, 0.2777, 0.7968], ["O", 0.9525, 0.838, 0.804], ["Ta", 0.0023, 0.632, 0.7036], ["O", 0.9823, 0.8164, 0.9113], ["O", 0.1861, 0.011, 0.8441], ["Ta", 0.9854, 0.2328, 0.9278], ["Ta", 0.8327, 0.3026, 0.6704], ["O", 0.1699, 0.888, 0.7718], ["O", 0.9536, 0.2761, 0.6954], ["O", 0.3765, 0.571, 0.8161], ["O", 0.1158, 0.3207, 0.9585], ["Ta", 0.0109, 0.9699, 0.8328], ["Ta", 0.8595, 0.687, 0.8817], ["O", 0.765, 0.3906, 0.8387], ["O", 0.0116, 0.5302, 0.9612], ["O", 0.9651, 0.7723, 0.6949]]}, "definitions": "The barrier for holes is the channel's valence edge less the insulator's, and that for electrons is the insulator's conduction edge less the channel's. By our own rule, the glass's valence edge passes over one filled level for every 20 anions, which in oxides usually puts it 0.2 to 0.7 eV under the highest, and with nitrogen can put it further. Its conduction edge passes over up to as many empty levels that are spread over fewer than ten atoms.", "run_times": ["r²SCAN and HSE06 on the channel's crystal (4 atoms): 11 s on 16 vCPUs (Intel Xeon).", "melt, quench and vibrations of the glass with PET-MAD, 6 runs (100 atoms): 1,506 to 2,053 s each on 4 vCPUs (AMD EPYC).", "r²SCAN relaxation of the glass in the DFT code, 6 runs (100 atoms): 267 to 587 s each on 16 vCPUs (AMD EPYC, Intel Xeon).", "levels of the glass in the DFT code, once with HSE06 and twice with dielectric-dependent PBE0, 6 runs (100 atoms): 223 to 721 s each on 16 vCPUs (AMD EPYC, Intel Xeon).", "melt and quench of the insulator on the channel with PET-MAD, 10 runs (277 atoms): 678 to 1,717 s each on 16 vCPUs (AMD EPYC, Intel Xeon).", "r²SCAN relaxation of the stack in the DFT code, 10 runs (367 atoms): 344 to 980 s each on 16 vCPUs (AMD EPYC, Intel Xeon)."]}